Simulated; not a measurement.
{"formula": "Cs2GdHoSe4", "space_group": "P-3m1", "property": "magnetic ground state among collinear orders", "method": {"name": "r²SCAN+rVV10", "program": "our DFT code", "known_error": "On compounds whose moments are Gd's in our tests, it told rightly whether a magnet has a net moment or is an antiferromagnet in 74 of 88, and gave a net moment to 14 of the 68 antiferromagnets. Its competing phases and elements may have used any of our builds. Put on one zero, their energies agreed within 0.13 meV per atom in nine of ten, but about one magnetic run in fifty ended in another state."}, "notes": ["The moments are spins alone, and a site's is that within a sphere whose radius is about 0.4 of its atom's shortest bond.", "Ho is calculated as trivalent, with its 4f electrons held in the core, so their moment and levels are left out. Its PAW file is pslibrary's, regenerated with an added f projector that was set by agreement with VASP.", "The gap in r²SCAN+rVV10 is usually too narrow, but the 4f levels that are left out, above all Pr's and Tb's, can really lie inside a wide gap, and make the real one narrower still.", "The nearest spins form triangles, whose three spins can't all be opposed. So a non-collinear order, which this search leaves out, may be lower."], "caution": "Some of these results are doubtful; see the notes after them.", "values": {"magnetic_order_without_the_4f_moments_of_Ho": "antiferromagnetic", "kind_of_order_is_decided_in_this_method": true, "net_moment_without_the_4f_moments_of_Ho_μB_per_formula_unit": 0.0, "site_moments_without_the_4f_moments_of_Ho_μB": {"Gd": [6.99, -6.99]}, "list_of_orders": [{"order": "the ground state's order (spins opposed in 2/3 of the Gd–Gd pairs at 4.22 Å, 2/3 at 7.30 Å and none at 16.60 Å)", "energy_meV_per_magnetic_atom": -1.8}, {"order": "spins opposed in 2/3 of the Gd–Gd pairs at 4.22 Å, 2/3 at 7.30 Å and all at 16.60 Å", "energy_meV_per_magnetic_atom": -1.8}, {"order": "spins opposed in 2/3 of the Gd–Gd pairs at 4.22 Å, 1/3 at 7.30 Å and all at 16.60 Å", "energy_meV_per_magnetic_atom": -1.7}, {"order": "spins opposed in none of the Gd–Gd pairs at 4.22 Å, none at 7.30 Å and all at 16.60 Å", "energy_meV_per_magnetic_atom": 0.0}, {"order": "parallel spins", "energy_meV_per_magnetic_atom": 0}]}, "structure": {"cell": {"a": 4.217, "c": 16.598}, "sites": [["Cs", "2d", "1/3", "2/3", 0.2515], ["Gd", "1a", 0, 0, 0], ["Ho", "1b", 0, 0, 0.5], ["Se", "2d", "1/3", "2/3", 0.5921], ["Se", "2d", "1/3", "2/3", 0.9047]], "relaxed_in": "r²SCAN+rVV10", "starting_structure": "a calculated one from the Open Quantum Materials Database"}, "ground_state": {"method": "r²SCAN+rVV10", "program": "our DFT code", "energy_above_hull_meV_per_atom": 1}, "notes_on_the_results": {"notes": ["By their coarse meshes of k-points, the list's energies can be several meV off.", "Spins are opposed in 2/3 of the Gd–Gd pairs at 4.22 Å. The spins form alternating (100) layers, 3.7 Å apart.", "This is the lowest state found from five collinear starts. The list's distances and energies, per Gd, are from rougher runs with fewer k-points, on the structure relaxed from parallel spins. With the full k-points, and relaxed only where that promised a gain, this state lies 1.7 meV per Gd below parallel spins. Relaxing this order promised next to no gain, so its structure is the one to which the parallel start relaxed."]}}